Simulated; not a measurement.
{"formula": "Cu2CoSn3S8", "space_group": "R-3m", "property": "band gap", "method": {"name": "HSE06, without phonons or spin–orbit coupling", "program": "dft", "known_error": "In our tests on 44 magnetic insulators of 3d metals, HSE06 missed the measured gap, mostly an edge of absorption, by 0.7 eV on average, and was usually too wide."}, "notes": ["The least direct gap is taken within one spin.", "HSE06's band edges were sought on its k-mesh, at points where the ground state's bands lie at or near their edges, and where its own levels pointed to a narrower gap. So a place that symmetry doesn't fix is usually taken from those bands, and is only rough.", "HSE06 can open a false gap in a magnetic chalcogenide, pnictide or intermetallic compound of V, Cr, Fe, Co or Ni that is really a metal, or make a real gap far too wide: in one of our tests three times the measured one.", "HSE06 with spin–orbit coupling isn't set up here for magnets.", "Spin–orbit coupling, which is left out, may change this gap.", "Coordinates of k are in the reciprocal axes of the conventional cell.", "The remaining notes are on the crystal's structure and ground state.", "Without a U, r²SCAN can turn an insulating sulfide or selenide with moments into a metal, as r²SCAN did GaV₄S₈ in our tests, though most such metals had no gap in HSE06 either.", "r²SCAN can give a metal moments that are too large, or that the real one lacks, and can choose the wrong order."], "caution": "Some of these results are doubtful; see the notes after them.", "structure": {"cell": {"a": 7.297, "c": 17.676}, "sites": [["Cu", "6c", 0, 0, 0.3844], ["Co", "3a", 0, 0, 0], ["Sn", "9d", 0.5, 0, 0.5], ["S", "6c", 0, 0, 0.2519], ["S", "18h", 0.1548, 0.8452, 0.0791]], "relaxed_in": "r²SCAN", "starting_structure": "a calculated one from the Materials Project"}, "values": {"band_gap_eV": 0.77, "gap_type": "between opposite spins", "valence_top_at": "near k = (0, 0.08, 0.17)", "conduction_bottom_at": "Γ", "least_direct_gap_eV": 0.89, "least_direct_gap_at": "Γ", "band_gap_with_spin_orbit_eV": null}, "ground_state": {"method": "r²SCAN", "program": "dft", "energy_above_hull_meV_per_atom": 2, "band_gap_eV": 0.0, "band_gap_with_spin_orbit_eV": 0.0, "magnetic_order": "ferromagnetic"}, "notes_on_the_results": {"notes": ["The valence top is in the majority spin, and the conduction bottom in the other.", "At their nearest, the two edges' k-points lie 0.10 Å⁻¹ apart.", "HSE06's state is the lower of two that were found with the d or f orbitals filled differently, by 15 meV per atom.", "The structure was relaxed as a metal's, since r²SCAN leaves it no gap.", "The remaining notes are on the crystal's structure and ground state.", "The Co ions lie on a symmetry axis and, by a rough count from the net moment, may have their d level partly filled. Uniform strains that split it led to no clearly lower state, but no run started from a Jahn–Teller distortion that alternates from ion to ion. So r²SCAN could have missed a gap that needs such a distortion, or an order of the orbitals or charges."]}, "run_times": {"this_property": ["HSE06 single point with band energies (14 atoms, 4×4×4 k-mesh, bands at 9 k-points, spin-polarised): 7.9 min on 16 vCPUs (AMD EPYC).", "HSE06 single point with band energies, 2 runs (14 atoms, 4×4×4 k-mesh, spin-polarised): 12 min (bands at 7 k-points) and 14 min (bands at 9 k-points) on 32 vCPUs (AMD EPYC).", "PBEsol+U single point, 6 runs (14 atoms, 2×2×2 k-mesh, spin-polarised): 10 to 17 s each on 4 vCPUs (AMD EPYC), summing to 86 s.", "PBEsol+U search for the lowest filling of the orbitals (14 atoms, 2×2×2 k-mesh, spin-polarised, light settings): 84 s on 4 vCPUs (AMD EPYC).", "Together these used 16 vCPU-hours."]}}